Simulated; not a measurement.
{"material": "amorphous SiO₂/largely crystalline HfO₂ with an oxide layer of 75% B and 25% Ti", "family": "dipole layers between amorphous silica and largely crystalline hafnia", "design": {"dopant": "B", "codopant": "Ti", "share": 25}, "added_cations_1e14_per_cm2": {"B": 5.44, "Ti": 1.81}, "method": "Learned potentials made this structure. NEP89 quenched the two films, and PET-MAD relaxed them, and then, with every mass set to 25 u, melted the middle of the stack at 5000 K, held it at 3200 K for 4.5 ps, cooled it to 1400 K in 9 ps and then to 100 K, and relaxed it. r²SCAN at 500 eV (PAW, Γ point, dipole correction) then relaxed it for up to 12 steps, towards 0.12 eV/Å. Atoms tagged 0 stayed where the potentials put them, and those tagged 2 moved as one body. The undoped stacks' and crystalline oxides' values were calculated beforehand in the DFT code, with the same PAW files. A threshold shift is the vacuum step of a blank, which is the same stack with a layer of HfO₂, less this stack's.", "check_against_measurements": "This method missed its check: for six elements, differences between mean shifts were 0.32 V off, where 0.25 was allowed and predicting no change gives 0.44. That supports a large change's direction, and not its size. The other quantities are unchecked. No measured shift was compared for B. Measured with Ti alone, in other stacks: about +0.25 V for 1 nm of its oxide (Maeng et al., Applied Physics Letters 96, 082905, 2010).", "limits": "There is no silicon channel, gate metal or fixed charge, and the layer was put at the interface by hand. The potentials have no explicit long-range electrostatics. PET-MAD's energies favour large dipoles more than r²SCAN's do, so it probably exaggerates differences between layers. The slab's free faces can set its gap. The melt's height is fixed by an assumed volume for each oxide, which the added thickness mostly repeats.", "note": "This is one small glass. Its step scatters from glass to glass by 0.6 to 1.2 V, depending on the layer, so only the mean of many is a prediction. A state's shares are as the DFT code divides it among the atoms, and another division would give other shares.", "zero_of_the_shifts": "The blank only adds HfO₂ to HfO₂, which should shift nothing, yet its vacuum step lies 0.26 ± 0.05 V from that of the stack with no layer, for an unknown cause. So the zero of these shifts is unsure by about that much, and those from the blank were mostly more negative than the measured ones. This layer's mean shift is negative from the blank and positive from the stack with no layer, so the calculation doesn't show which way it moves a threshold.", "threshold_shift_of_all_cells_V": {"mean": -0.088, "standard_error": 0.072, "cells": 128, "mean_from_the_stack_with_no_layer": 0.177}, "r2SCAN": {"vacuum_step_hafnia_less_silica_eV": -2.112, "slab_gap_eV": 3.405, "highest_filled_state_shares": {"Si": 0.01, "O": 0.94, "Hf": 0.01, "B": 0.02, "Ti": 0.02}, "lowest_empty_state_shares": {"Si": 0.01, "O": 0.21, "Hf": 0.02, "B": 0.02, "Ti": 0.75}, "threshold_shift_V": 0.18, "largest_force_left_eV_per_angstrom": 0.058, "dopants": {"B": {"effective_coordination_number": 2.98, "oxygen_bond_angstrom": 1.377, "share_of_its_oxygens_on_Si": 0.06, "share_of_its_oxygens_on_Hf": 0.5}, "Ti": {"effective_coordination_number": 4.37, "oxygen_bond_angstrom": 1.878, "share_of_its_oxygens_on_Si": 0.1, "share_of_its_oxygens_on_Hf": 0.4}}, "Si_O_Si_bridges": 46, "oxygens_on_one_Si": 4, "O_O_bonds": 0}, "structure_from_the_learned_potentials": {"cell_angstrom": [10.5, 10.5, 29.0], "elements": "Si O O O O Si Si O O O Si O Si O O Si Si O Si Si O O O O O O O Si O O Si O O O O O O O Si O Si Si O O Si O Si O O O O Si O O O O Si O O O Si O O Si O O Si O O Si Si Si O Hf Hf O O O O O O O O Hf O Hf O O O O O Hf O Hf O Hf O O O O O Hf Hf O O Hf Hf O O O O O Hf Hf O O O O Hf Hf O O O O Hf Hf O O O O Hf Hf O O Hf Hf O Hf Hf O O O Hf O O B O O O O O O O O O B B Ti O B O B O B Ti", "tags": "000001011011011100101010101100101100001101100101011011011110000110100100221222121111112221212121122121112212111222111122122112111222222112212211111111111111111111111", "positions_angstrom": [[2.89, 8.423, 5.928], [7.888, 6.806, 6.276], [8.286, 2.009, 7.254], [9.665, 8.575, 5.78], [4.387, 8.602, 5.352], [8.238, 1.016, 13.62], [6.776, 9.222, 8.809], [4.214, 3.565, 9.897], [2.911, 2.359, 13.081], [8.072, 8.752, 7.946], [0.031, 7.424, 11.844], [10.3, 6.493, 10.495], [1.938, 3.24, 6.995], [7.198, 10.454, 9.725], [7.693, 5.108, 13.741], [9.324, 5.255, 10.007], [1.843, 8.073, 8.469], [3.144, 2.26, 6.515], [7.92, 6.156, 12.5], [1.388, 6.0, 6.47], [5.842, 1.831, 10.718], [4.971, 0.527, 5.763], [10.219, 1.174, 11.291], [1.742, 9.541, 5.571], [8.448, 2.611, 13.591], [8.966, 5.626, 8.464], [8.097, 5.334, 11.087], [8.685, 3.972, 14.419], [0.643, 9.047, 7.928], [0.4, 2.81, 6.691], [0.157, 2.237, 10.147], [2.182, 4.626, 6.232], [4.213, 7.258, 11.482], [10.175, 4.631, 14.363], [7.006, 9.18, 5.518], [5.868, 2.868, 6.207], [1.496, 6.551, 8.001], [10.315, 5.756, 6.172], [0.17, 0.042, 12.369], [6.246, 8.001, 9.779], [8.16, 8.385, 6.351], [6.465, 0.389, 11.109], [7.533, 0.602, 12.252], [10.125, 0.452, 6.3], [8.85, 5.644, 6.841], [1.646, 2.688, 10.734], [0.329, 9.528, 6.39], [2.236, 8.002, 10.008], [4.987, 1.571, 8.266], [9.853, 3.685, 10.042], [1.683, 0.266, 12.926], [9.874, 1.693, 7.272], [10.48, 9.058, 11.719], [5.517, 9.632, 11.6], [2.157, 7.042, 5.492], [6.684, 7.214, 12.298], [5.651, 8.007, 11.301], [2.534, 5.325, 10.586], [9.293, 6.996, 12.808], [5.635, 9.435, 7.682], [4.702, 1.822, 6.674], [6.578, 3.609, 8.568], [3.113, 8.473, 7.545], [2.677, 6.861, 11.115], [9.671, 0.248, 13.651], [1.97, 3.516, 8.58], [2.621, 3.803, 10.029], [10.328, 1.296, 8.757], [8.047, 4.34, 6.377], [5.452, 2.67, 9.383], [7.188, 3.207, 7.099], [5.518, 9.542, 6.069], [3.484, 2.112, 21.82], [10.483, 0.642, 23.213], [0.247, 4.58, 16.25], [6.98, 2.111, 21.824], [5.229, 4.599, 23.59], [5.235, 7.04, 23.64], [6.912, 3.342, 18.056], [5.236, 9.848, 23.586], [3.096, 5.103, 14.055], [9.829, 5.811, 17.663], [8.745, 5.99, 19.91], [3.411, 10.104, 19.391], [5.255, 0.711, 19.688], [10.47, 4.681, 19.478], [10.481, 4.64, 21.633], [10.478, 7.363, 21.827], [10.489, 9.891, 21.628], [8.793, 0.751, 19.316], [1.736, 9.846, 23.584], [5.278, 7.365, 18.439], [3.481, 4.64, 21.634], [3.454, 4.704, 19.5], [10.482, 2.114, 21.826], [6.979, 4.792, 19.54], [10.129, 8.901, 17.877], [3.482, 7.361, 21.83], [8.73, 4.599, 23.588], [8.714, 8.722, 19.995], [6.986, 7.359, 21.821], [1.851, 1.151, 16.867], [8.676, 7.293, 18.404], [3.714, 3.493, 18.008], [1.736, 1.787, 23.636], [3.484, 0.641, 23.211], [5.182, 2.221, 18.305], [8.728, 7.044, 23.648], [6.982, 8.736, 18.035], [1.681, 3.127, 15.946], [8.729, 3.43, 19.83], [3.488, 9.886, 21.629], [6.982, 5.893, 23.217], [8.73, 3.229, 22.115], [5.265, 3.417, 20.015], [5.194, 8.698, 19.96], [3.696, 0.916, 17.685], [10.477, 3.274, 17.945], [6.981, 0.644, 23.215], [8.731, 8.479, 22.112], [1.758, 8.879, 19.991], [1.729, 4.596, 23.588], [8.736, 9.852, 23.58], [5.217, 5.93, 19.831], [8.666, 2.326, 17.916], [1.731, 8.477, 22.112], [5.862, 8.522, 15.603], [10.146, 0.625, 16.94], [4.691, 3.988, 15.251], [5.23, 1.792, 23.643], [5.231, 3.231, 22.115], [5.235, 8.477, 22.114], [1.726, 7.038, 23.642], [6.982, 9.889, 21.632], [10.477, 5.892, 23.218], [7.032, 10.141, 19.503], [1.712, 3.654, 20.077], [1.733, 3.229, 22.113], [3.479, 5.891, 23.22], [1.7, 5.826, 18.874], [8.73, 1.792, 23.642], [6.983, 4.637, 21.633], [0.086, 10.028, 19.557], [6.867, 0.781, 17.534], [1.948, 9.655, 16.592], [2.302, 6.098, 17.633], [1.586, 0.721, 18.995], [7.25, 0.547, 14.826], [3.825, 8.821, 17.782], [6.964, 6.236, 18.021], [2.728, 1.104, 14.972], [8.715, 3.534, 16.026], [3.517, 8.231, 15.487], [8.749, 9.296, 16.087], [1.701, 5.976, 16.458], [4.277, 5.242, 14.768], [3.07, 8.924, 16.579], [3.052, 3.339, 14.627], [1.567, 7.074, 12.289], [4.777, 7.718, 15.302], [4.982, 6.406, 14.975], [9.735, 9.803, 16.889], [3.675, 6.221, 17.828], [2.433, 1.178, 13.622], [7.015, 9.868, 16.183]]}, "structure_after_r2SCAN": {"cell_angstrom": [10.5, 10.5, 29.0], "elements": "Si O O O O Si Si O O O Si O Si O O Si Si O Si Si O O O O O O O Si O O Si O O O O O O O Si O Si Si O O Si O Si O O O O Si O O O O Si O O O Si O O Si O O Si O O Si Si Si O Hf Hf O O O O O O O O Hf O Hf O O O O O Hf O Hf O Hf O O O O O Hf Hf O O Hf Hf O O O O O Hf Hf O O O O Hf Hf O O O O Hf Hf O O O O Hf Hf O O Hf Hf O Hf Hf O O O Hf O O B O O O O O O O O O B B Ti O B O B O B Ti", "tags": "000001011011011100101010101100101100001101100101011011011110000110100100221222121111112221212121122121112212111222111122122112111222222112212211111111111111111111111", "positions_angstrom": [[2.89, 8.423, 5.928], [7.888, 6.806, 6.276], [8.286, 2.009, 7.254], [9.665, 8.575, 5.78], [4.387, 8.602, 5.352], [8.248, 1.094, 13.532], [6.776, 9.222, 8.809], [4.207, 3.575, 9.888], [3.05, 2.405, 12.929], [8.072, 8.752, 7.946], [0.022, 7.467, 11.828], [10.293, 6.527, 10.487], [1.938, 3.24, 6.995], [7.168, 10.476, 9.705], [7.67, 5.181, 13.709], [9.321, 5.284, 10.003], [1.843, 8.073, 8.469], [3.144, 2.26, 6.515], [7.897, 6.228, 12.467], [1.388, 6.0, 6.47], [5.83, 1.859, 10.727], [4.971, 0.527, 5.763], [10.186, 1.216, 11.274], [1.742, 9.541, 5.571], [8.443, 2.691, 13.454], [8.966, 5.626, 8.464], [8.088, 5.388, 11.074], [8.688, 4.036, 14.305], [0.643, 9.047, 7.928], [0.4, 2.81, 6.691], [0.142, 2.264, 10.128], [2.182, 4.626, 6.232], [4.193, 7.277, 11.484], [10.177, 4.697, 14.213], [7.006, 9.18, 5.518], [5.868, 2.868, 6.207], [1.496, 6.551, 8.001], [10.315, 5.756, 6.172], [0.174, 0.096, 12.338], [6.238, 8.018, 9.789], [8.16, 8.385, 6.351], [6.44, 0.406, 11.086], [7.547, 0.582, 12.201], [10.125, 0.452, 6.3], [8.85, 5.644, 6.841], [1.626, 2.71, 10.732], [0.329, 9.528, 6.39], [2.226, 8.009, 10.011], [4.987, 1.571, 8.266], [9.845, 3.714, 10.037], [1.697, 0.366, 12.846], [9.874, 1.693, 7.272], [10.501, 9.103, 11.718], [5.475, 9.666, 11.588], [2.157, 7.042, 5.492], [6.652, 7.268, 12.298], [5.619, 8.04, 11.294], [2.526, 5.333, 10.591], [9.259, 7.08, 12.778], [5.635, 9.435, 7.682], [4.702, 1.822, 6.674], [6.578, 3.609, 8.568], [3.113, 8.473, 7.545], [2.66, 6.869, 11.119], [9.684, 0.335, 13.624], [1.97, 3.516, 8.58], [2.616, 3.812, 10.027], [10.328, 1.296, 8.757], [8.047, 4.34, 6.377], [5.446, 2.681, 9.375], [7.188, 3.207, 7.099], [5.518, 9.542, 6.069], [3.53, 2.29, 21.66], [10.53, 0.82, 23.054], [0.297, 4.7, 16.085], [7.026, 2.29, 21.665], [5.275, 4.777, 23.43], [5.281, 7.218, 23.481], [6.963, 3.49, 17.918], [5.282, 10.027, 23.426], [3.169, 5.19, 13.91], [9.861, 5.944, 17.491], [8.798, 6.157, 19.753], [3.463, 10.265, 19.242], [5.295, 0.882, 19.547], [10.523, 4.841, 19.316], [10.527, 4.818, 21.473], [10.524, 7.541, 21.668], [10.535, 10.069, 21.469], [8.842, 0.902, 19.176], [1.782, 10.024, 23.424], [5.324, 7.525, 18.263], [3.527, 4.818, 21.475], [3.5, 4.87, 19.331], [10.528, 2.292, 21.667], [7.025, 4.959, 19.375], [10.19, 9.033, 17.725], [3.528, 7.539, 21.671], [8.776, 4.777, 23.429], [8.768, 8.88, 19.839], [7.032, 7.537, 21.662], [1.895, 1.308, 16.736], [8.727, 7.44, 18.24], [3.746, 3.64, 17.858], [1.782, 1.966, 23.477], [3.531, 0.82, 23.052], [5.227, 2.377, 18.155], [8.774, 7.222, 23.488], [7.03, 8.89, 17.903], [1.725, 3.25, 15.768], [8.786, 3.597, 19.673], [3.534, 10.064, 21.47], [7.028, 6.071, 23.057], [8.776, 3.407, 21.956], [5.305, 3.589, 19.854], [5.24, 8.857, 19.795], [3.744, 1.061, 17.533], [10.542, 3.418, 17.79], [7.027, 0.822, 23.056], [8.778, 8.657, 21.953], [1.804, 9.042, 19.84], [1.776, 4.774, 23.429], [8.782, 10.03, 23.421], [5.263, 6.098, 19.655], [8.726, 2.478, 17.783], [1.777, 8.655, 21.953], [5.874, 8.623, 15.535], [10.203, 0.766, 16.82], [4.732, 4.091, 15.141], [5.276, 1.97, 23.483], [5.277, 3.409, 21.955], [5.281, 8.655, 21.954], [1.772, 7.216, 23.483], [7.029, 10.067, 21.472], [10.523, 6.07, 23.059], [7.077, 10.3, 19.356], [1.759, 3.827, 19.917], [1.779, 3.408, 21.953], [3.525, 6.069, 23.06], [1.729, 5.994, 18.709], [8.776, 1.97, 23.482], [7.029, 4.815, 21.474], [0.137, 10.181, 19.395], [6.906, 0.915, 17.414], [1.987, 9.818, 16.452], [2.34, 6.246, 17.467], [1.642, 0.882, 18.862], [7.237, 0.698, 14.747], [3.846, 8.972, 17.642], [7.016, 6.391, 17.863], [2.784, 1.231, 14.845], [8.75, 3.59, 15.9], [3.537, 8.353, 15.36], [8.768, 9.46, 15.974], [1.748, 6.084, 16.291], [4.329, 5.34, 14.654], [3.097, 9.068, 16.44], [3.12, 3.422, 14.464], [1.544, 7.087, 12.29], [4.794, 7.824, 15.202], [5.008, 6.511, 14.89], [9.782, 9.944, 16.753], [3.709, 6.376, 17.67], [2.496, 1.264, 13.495], [7.025, 9.997, 16.081]]}, "run_times": ["melt and quench of 2 cells with the learned potential PET-MAD, 64 runs (165 atoms): 2,406 to 5,073 s each on 4 vCPUs (AMD EPYC, Intel Xeon).", "r²SCAN relaxation, 128 runs (165 atoms): 118 to 1,093 s each on 16 vCPUs (AMD EPYC, Intel Xeon).", "HSE06 single point, 4 runs (165 atoms): 463 to 652 s each on 16 vCPUs (AMD EPYC, Intel Xeon)."]}